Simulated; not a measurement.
{"formula": "SiN2", "space_group": "Pa-3", "property": "Seebeck coefficient against doping and temperature", "of": {"carriers": "electrons"}, "method": {"name": "Boltzmann equation at a constant relaxation time, on r²SCAN's bands with spin–orbit coupling", "program": "The DFT code and BoltzTraP2 26.3.1"}, "notes": ["BoltzTraP2 interpolated the bands from 383 k-points that symmetry leaves distinct, and misses further points near the edges by about 3 meV.", "Each mass is that of one parabolic band with as many electrons and the same conductivity or Seebeck coefficient.", "While one sign of carrier conducts, the coefficient depends on how the relaxation time changes with energy, and not on its length. The second set of values has scattering in proportion to the density of states, which in doped crystals missed measurements by more, nearly always falling short, and sometimes had the wrong sign.", "Doping only moves the Fermi level in the static crystal's bands, which is crude at 10²¹ per cm³. Phonon drag and polarons are left out, and whether the crystal can be so doped or so heated isn't calculated.", "The remaining notes are on the crystal's structure and ground state.", "The gap in r²SCAN is typically 20 to 30% too narrow, by our tests."], "caution": "Some of these results are doubtful; see the notes after them.", "values": {"net_doping_per_cm3": [1e+18, 1e+19, 1e+20, 1e+21], "seebeck_coefficient_microvolt_per_K": {"300 K": [-634, -436, -243, -88], "600 K": [-730, -532, -336, -157], "900 K": [-788, -590, -393, -205]}, "seebeck_coefficient_with_scattering_by_density_of_states_microvolt_per_K": {"300 K": [-580, -382, -194, -51], "600 K": [-669, -471, -275, -98], "900 K": [-720, -522, -325, -138]}, "conductivity_over_relaxation_time_1e18_per_ohm_m_s": {"300 K": [0.042, 0.42, 4.2, 39], "600 K": [0.039, 0.39, 3.8, 36], "900 K": [0.035, 0.35, 3.4, 32]}, "fermi_level_above_the_conduction_band_bottom_eV": {"300 K": [-0.13, -0.07, 0.0, 0.11], "600 K": [-0.31, -0.19, -0.07, 0.09], "900 K": [-0.52, -0.34, -0.16, 0.04]}, "conductivity_mass_in_electron_masses": {"300 K": [0.67, 0.67, 0.68, 0.73], "600 K": [0.73, 0.73, 0.73, 0.78], "900 K": [0.82, 0.82, 0.82, 0.87]}, "seebeck_mass_in_electron_masses": {"300 K": [3.0, 3.0, 3.0, 3.1], "600 K": [3.1, 3.1, 3.1, 3.3], "900 K": [3.3, 3.3, 3.3, 3.3]}, "highest_power_factor_over_relaxation_time_1e10_W_per_m_K2_s": {"300 K": 32, "600 K": 90, "900 K": 140}, "doping_at_that_power_factor_per_cm3": {"300 K": 5e+20, "600 K": 1e+21, "900 K": 1e+21}, "seebeck_coefficient_at_that_power_factor_microvolt_per_K": {"300 K": -131, "600 K": -157, "900 K": -205}, "gap_of_these_bands_eV": 5.75}, "structure": {"cell": {"a": 4.44}, "sites": [["Si", "4a", 0, 0, 0], ["N", "8c", 0.4043, 0.4043, 0.4043]], "relaxed_in": "r²SCAN", "starting_structure": "a calculated one from the Open Quantum Materials Database"}, "ground_state": {"method": "r²SCAN", "program": "dft", "energy_above_hull_meV_per_atom": 375, "magnetic_order": "none"}, "notes_on_the_results": {"notes": ["The bands have a gap of 5.75 eV, against a gap of 5.75 eV without spin–orbit coupling.", "Within 0.3 eV of their bottom, the conduction bands have minima at a point near k = (0.26, 0.26, 0.26) (8 valleys) and at R (one valley, shared by 4 bands, 0.23 eV higher). Here k is in the reciprocal axes of the conventional cell. Valleys with a barrier of under 15 meV between them count as one.", "The highest power factor is sought among the dopings of 10¹⁷ to 10²¹ per cm³ that give the coefficient the carriers' own sign, and leave the Fermi level within 0.5 eV of the gap. At 600 and 900 K it is still rising at one of those limits."], "on_the_method": {"known_error": "In our only tests with gaps over 1 eV in r²SCAN, on three oxides and TiCoSb, whose gaps reach 2.2 eV, it fell short of all 14 measured coefficients, typically by a third."}}, "run_times": {"this_property": ["r²SCAN+SOC single point with band energies, 3 runs (12 atoms, 5×5×5 k-mesh): from 7 s (bands at 35 k-points) to 15 s (bands at 222 k-points) on 16 vCPUs (AMD EPYC), summing to 31 s.", "BoltzTraP2, band interpolation and Boltzmann transport (12 atoms, 9 bands, 383 irreducible k-points): 9 s on 4 vCPUs (AMD EPYC).", "BoltzTraP2, band interpolation and search for valleys (12 atoms, 9 bands, 383 irreducible k-points): 5 s on 4 vCPUs (AMD EPYC).", "Together these used 9.2 vCPU-minutes."]}}